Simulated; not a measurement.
{"formula": "MgMn3F8", "space_group": "Pm-3m", "property": "refractive index and optical absorption", "method": {"name": "r²SCAN+U by independent particles, moved to HSE06's gap, without excitons, local fields, phonons or spin–orbit coupling", "program": "dft", "known_error": "We have no test on magnets, and in our tests on 54 other crystals with direct gaps over 1.2 eV, it missed the refractive index measured below the gap by 3% on average."}, "notes": ["In a magnet one shift for all transitions is crude, and those within an ion's own shell, which colour many such crystals, are missing.", "The onsets share the error of HSE06's gap. We have no test on such salts of divalent manganese, and in our tests on ten ionic halides without moments, to which it gave 4 to 6 eV, HSE06 was 1.1 to 2.6 eV narrower than the measured band gap.", "The remaining notes are on the crystal's structure and ground state.", "In our tests on five chlorides and bromides, the gap in r²SCAN with a U was up to 1.5 eV too narrow. We have tested no fluoride, whose gap may be several eV too narrow.", "r²SCAN+U can choose the wrong magnetic order, or give one to a crystal that really has none."], "caution": "The crystal's structure or ground state is in some doubt; see the notes after the results.", "structure": {"cell": {"a": 5.117}, "sites": [["Mg", "1a", 0, 0, 0], ["Mn", "3c", 0, 0.5, 0.5], ["F", "8g", 0.2451, 0.2451, 0.2451]], "relaxed_in": "r²SCAN+U (U = 1.7 eV on Mn)", "starting_structure": "a calculated one from the Alexandria database"}, "values": {"refractive_index_at_long_wavelengths": 1.52, "electronic_permittivity": 2.3, "refractive_index_at_589_nm": 1.53, "abbe_number": 81, "onset_of_direct_absorption_at_1_per_μm_eV": 6.74, "onset_above_band_gap_eV": 1.26, "onset_of_direct_absorption_at_10_per_μm_eV": 7.78, "direct_absorption_at_589_nm_per_μm": 0, "efficiency_of_an_ideal_solar_cell_0.5_μm_thick_by_direct_absorption_percent": 0.0}, "ground_state": {"method": "r²SCAN+U", "program": "dft", "energy_above_hull_meV_per_atom": 68, "magnetic_order": "antiferromagnetic", "kind_of_order_is_decided_in_this_method": false}, "notes_on_the_results": {"notes": ["Every transition is moved up by 1.17 eV, which makes the least direct gap 5.49 eV, as in HSE06. That is also its band gap, to within 0.02 eV.", "The transition across r²SCAN+U's least direct gap is forbidden or nearly so: its Kane energy 2|p|²/m is under 0.01 eV. The first transition at that point whose mean Kane energy is 1 eV or more lies 2.78 eV higher.", "Direct absorption that is under 1 per μm, but can still matter in a thick piece, begins at the least direct gap of 5.49 eV.", "The polarisations' onsets lie close together: their spread, from where one reaches 1 per μm to where all do, is 0.03 eV.", "Up to 12 eV, the mean ε₂, smoothed by 0.1 eV, has a peak of 2.3 at 10.3 eV.", "The remaining notes are on the crystal's structure and ground state.", "The magnetic order is undecided, since the lowest states are too close to rank with confidence.", "The gap depends on the order: in r²SCAN+U and on the same k-points, another state, with a net moment of 5.0 μB per formula unit, has a gap that is 0.19 eV narrower."]}, "run_times": {"this_property": ["HSE06 single point with band energies (24 atoms, 18 k-points, bands at 4 k-points, spin-polarised): 40 s on 16 vCPUs (AMD EPYC).", "r²SCAN+U single point with independent-particle optics (24 atoms, 216 k-points, 204 bands, k·p interpolation between the k-points, spin-polarised): 97 s on 16 vCPUs (AMD EPYC).", "r²SCAN+U single point with independent-particle optics (24 atoms, 216 k-points, 1 k-point for the optics, 69 empty bands, spin-polarised): 67 s on 16 vCPUs (AMD EPYC).", "Together these used 54 vCPU-minutes."]}}